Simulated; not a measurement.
{"material": "amorphous SiO₂/largely crystalline HfO₂ with an oxide layer of 75% Ba and 25% Ca", "family": "dipole layers between amorphous silica and largely crystalline hafnia", "design": {"dopant": "Ca", "codopant": "Ba", "share": 75}, "added_cations_1e14_per_cm2": {"Ba": 5.44, "Ca": 1.81}, "method": "Learned potentials made this structure. NEP89 quenched the two films, and PET-MAD relaxed them, and then, with every mass set to 25 u, melted the middle of the stack at 5000 K, held it at 3200 K for 4.5 ps, cooled it to 1400 K in 9 ps and then to 100 K, and relaxed it. r²SCAN at 500 eV (PAW, Γ point, dipole correction) then relaxed it for up to 12 steps, towards 0.12 eV/Å. Atoms tagged 0 stayed where the potentials put them, and those tagged 2 moved as one body. The undoped stacks' and crystalline oxides' values were calculated beforehand in the DFT code, with the same PAW files. A threshold shift is the vacuum step of a blank, which is the same stack with a layer of HfO₂, less this stack's.", "check_against_measurements": "This method missed its check: for six elements, differences between mean shifts were 0.32 V off, where 0.25 was allowed and predicting no change gives 0.44. That supports a large change's direction, and not its size. The other quantities are unchecked. No measured shift was compared for Ba. No measured shift was compared for Ca.", "limits": "There is no silicon channel, gate metal or fixed charge, and the layer was put at the interface by hand. The potentials have no explicit long-range electrostatics. PET-MAD's energies favour large dipoles more than r²SCAN's do, so it probably exaggerates differences between layers. The slab's free faces can set its gap. The melt's height is fixed by an assumed volume for each oxide, which the added thickness mostly repeats.", "note": "This is one small glass. Its step scatters from glass to glass by 0.6 to 1.2 V, depending on the layer, so only the mean of many is a prediction. A state's shares are as the DFT code divides it among the atoms, and another division would give other shares.", "zero_of_the_shifts": "The blank only adds HfO₂ to HfO₂, which should shift nothing, yet its vacuum step lies 0.26 ± 0.05 V from that of the stack with no layer, for an unknown cause. So the zero of these shifts is unsure by about that much, and those from the blank were mostly more negative than the measured ones.", "threshold_shift_of_all_cells_V": {"mean": -1.33, "standard_error": 0.085, "cells": 128, "mean_from_the_stack_with_no_layer": -1.065}, "r2SCAN": {"vacuum_step_hafnia_less_silica_eV": 0.108, "slab_gap_eV": 3.613, "highest_filled_state_shares": {"O": 0.95, "Si": 0.0, "Hf": 0.05, "Ca": 0.0, "Ba": 0.0}, "lowest_empty_state_shares": {"O": 0.62, "Si": 0.11, "Hf": 0.01, "Ca": 0.02, "Ba": 0.24}, "threshold_shift_V": -1.949, "largest_force_left_eV_per_angstrom": 0.084, "dopants": {"Ba": {"effective_coordination_number": 4.77, "oxygen_bond_angstrom": 2.694, "share_of_its_oxygens_on_Si": 0.72, "share_of_its_oxygens_on_Hf": 0.4}, "Ca": {"effective_coordination_number": 5.19, "oxygen_bond_angstrom": 2.375, "share_of_its_oxygens_on_Si": 0.45, "share_of_its_oxygens_on_Hf": 0.73}}, "Si_O_Si_bridges": 40, "oxygens_on_one_Si": 16, "O_O_bonds": 0}, "structure_from_the_learned_potentials": {"cell_angstrom": [10.5, 10.5, 30.0], "elements": "O Si O Si O O Si Si O Si O Si O O O O Si O O O O Si Si O O O Si O O O O O Si O O O O Si O O O O Si O O Si Si Si O O O Si O O Si O O O O O O Si Si O O O O O Si Si Si Si O Hf O O Hf O O O Hf Hf O O O Hf O Hf O Hf O O Hf O O O O Hf O O O O O Hf Hf O O Hf Hf O O Hf Hf O Hf O O Hf O O O O O O O O Hf O Hf O Hf O O O O O O Hf O O O Hf Hf Hf O Ca Ba O Ba Ba O Ca O Ba O Ba O Ba O O", "tags": "0011100001111100010101111001100101010111011010111111001101100000000000111122222221121211112122221211111121212222222221211112222111221212111121111111111111111111", "positions_angstrom": [[10.264, 2.8, 5.711], [2.263, 7.018, 7.256], [5.99, 5.817, 19.07], [7.29, 5.613, 14.329], [3.728, 6.603, 11.277], [3.798, 2.827, 8.501], [10.419, 5.594, 7.751], [8.931, 3.667, 6.22], [3.517, 6.931, 6.253], [6.337, 6.275, 17.535], [4.608, 1.211, 10.43], [3.649, 2.461, 10.084], [7.579, 3.851, 11.324], [6.943, 10.375, 17.283], [2.628, 7.058, 8.836], [5.298, 7.05, 8.076], [6.586, 6.3, 8.669], [8.025, 1.51, 12.485], [7.691, 7.498, 8.734], [8.885, 6.309, 10.751], [1.378, 5.684, 7.072], [1.806, 1.092, 12.198], [5.395, 0.348, 17.096], [9.388, 2.416, 10.242], [0.657, 0.07, 11.411], [4.754, 1.205, 6.559], [3.985, 2.627, 6.896], [4.977, 0.75, 18.663], [3.012, 0.197, 12.795], [5.816, 10.239, 8.53], [1.142, 0.468, 6.341], [7.363, 6.057, 12.723], [9.658, 3.0, 8.781], [6.203, 9.717, 11.212], [2.437, 2.69, 6.348], [4.028, 4.396, 15.475], [10.167, 6.987, 8.528], [7.568, 5.454, 11.264], [4.127, 3.894, 10.738], [3.21, 6.922, 14.9], [7.506, 3.908, 5.434], [1.598, 8.235, 10.856], [5.94, 0.321, 10.068], [3.308, 9.922, 7.651], [2.283, 2.062, 10.893], [5.055, 7.336, 6.489], [0.668, 9.457, 10.244], [9.056, 7.419, 9.584], [6.4, 5.817, 10.196], [7.087, 1.479, 10.029], [8.472, 6.466, 15.043], [3.212, 4.982, 11.538], [1.452, 8.335, 6.748], [1.031, 9.946, 8.748], [2.354, 6.883, 10.379], [4.124, 9.817, 16.882], [5.306, 8.948, 6.266], [1.77, 5.407, 10.789], [7.231, 4.023, 14.531], [5.923, 6.235, 5.624], [10.247, 4.506, 8.933], [1.723, 9.815, 7.326], [6.281, 4.722, 6.195], [6.855, 5.044, 7.684], [4.933, 3.802, 6.267], [8.547, 2.899, 7.603], [9.44, 5.187, 6.53], [0.447, 2.175, 8.196], [0.943, 2.064, 6.627], [4.836, 10.209, 7.224], [4.406, 5.95, 15.352], [8.01, 2.286, 11.103], [0.499, 5.431, 20.908], [9.347, 6.942, 16.863], [0.537, 6.51, 24.503], [0.531, 8.951, 24.564], [9.286, 2.563, 24.142], [2.282, 6.559, 22.544], [4.032, 6.508, 24.501], [2.283, 1.311, 22.56], [2.282, 7.805, 24.133], [0.419, 4.158, 18.373], [9.075, 2.99, 18.542], [9.283, 9.284, 22.751], [5.362, 1.594, 16.046], [5.785, 2.563, 24.142], [2.186, 8.236, 18.734], [5.779, 1.695, 20.349], [7.584, 7.918, 20.557], [0.522, 9.387, 19.342], [5.78, 6.563, 22.543], [3.984, 0.143, 20.904], [0.536, 5.146, 23.026], [2.283, 4.029, 22.745], [7.534, 8.951, 24.566], [0.534, 3.708, 24.561], [2.107, 0.314, 18.88], [9.283, 7.807, 24.135], [3.801, 8.025, 20.64], [9.411, 0.156, 18.866], [7.346, 7.528, 17.414], [9.245, 5.589, 18.779], [6.228, 2.912, 18.72], [9.336, 6.774, 20.475], [4.033, 10.398, 23.042], [5.664, 8.641, 19.115], [9.286, 6.559, 22.547], [7.609, 4.254, 19.314], [7.535, 10.399, 23.045], [5.785, 4.034, 22.747], [7.535, 1.266, 24.519], [2.284, 2.561, 24.142], [0.533, 10.398, 23.043], [9.287, 4.029, 22.743], [7.537, 5.145, 23.024], [0.537, 1.264, 24.519], [4.032, 8.95, 24.563], [9.321, 1.622, 20.257], [4.035, 1.264, 24.518], [7.646, 2.724, 20.738], [1.343, 2.969, 17.074], [1.12, 1.871, 13.421], [2.03, 5.422, 18.724], [5.785, 9.288, 22.755], [7.537, 3.708, 24.557], [5.784, 1.315, 22.56], [5.783, 7.806, 24.133], [0.679, 2.698, 20.004], [7.638, 9.296, 18.951], [4.016, 5.564, 20.917], [4.033, 5.145, 23.026], [2.282, 9.284, 22.752], [4.821, 6.425, 16.913], [9.284, 1.31, 22.561], [0.18, 8.32, 16.437], [7.532, 6.511, 24.497], [0.233, 5.485, 16.686], [2.299, 1.57, 20.516], [0.559, 7.973, 20.739], [7.368, 0.2, 20.523], [4.033, 3.706, 24.558], [5.6, 7.097, 20.577], [2.252, 6.585, 20.416], [3.837, 9.49, 19.175], [9.611, 8.828, 10.232], [2.026, 7.043, 16.869], [1.203, 4.182, 14.609], [5.79, 6.309, 14.557], [8.426, 9.662, 12.532], [5.068, 2.753, 13.672], [7.145, 4.923, 17.136], [7.347, 2.751, 16.558], [3.928, 2.664, 20.376], [3.979, 3.808, 18.009], [7.708, 5.39, 20.964], [4.265, 8.588, 13.0], [9.428, 8.142, 18.772], [1.782, 0.531, 16.163], [0.493, 0.217, 20.934], [3.139, 4.51, 13.022]]}, "structure_after_r2SCAN": {"cell_angstrom": [10.5, 10.5, 30.0], "elements": "O Si O Si O O Si Si O Si O Si O O O O Si O O O O Si Si O O O Si O O O O O Si O O O O Si O O O O Si O O Si Si Si O O O Si O O Si O O O O O O Si Si O O O O O Si Si Si Si O Hf O O Hf O O O Hf Hf O O O Hf O Hf O Hf O O Hf O O O O Hf O O O O O Hf Hf O O Hf Hf O O Hf Hf O Hf O O Hf O O O O O O O O Hf O Hf O Hf O O O O O O Hf O O O Hf Hf Hf O Ca Ba O Ba Ba O Ca O Ba O Ba O Ba O O", "tags": "0011100001111100010101111001100101010111011010111111001101100000000000111122222221121211112122221211111121212222222221211112222111221212111121111111111111111111", "positions_angstrom": [[10.264, 2.8, 5.711], [2.263, 7.018, 7.256], [5.482, 6.646, 18.772], [6.9, 6.161, 14.174], [3.62, 6.573, 11.27], [3.798, 2.827, 8.501], [10.419, 5.594, 7.751], [8.931, 3.667, 6.22], [3.517, 6.931, 6.253], [5.867, 7.09, 17.247], [4.418, 1.127, 10.383], [3.551, 2.462, 10.068], [7.633, 3.916, 11.487], [6.495, 11.195, 17.02], [2.628, 7.058, 8.836], [5.298, 7.05, 8.076], [6.586, 6.3, 8.669], [7.988, 1.476, 12.475], [7.691, 7.498, 8.734], [8.881, 6.285, 10.729], [1.378, 5.684, 7.072], [1.581, 1.347, 12.162], [4.922, 1.095, 16.902], [9.289, 2.407, 10.211], [0.598, 0.148, 11.396], [4.754, 1.205, 6.559], [3.985, 2.627, 6.896], [4.514, 1.536, 18.444], [2.806, 0.617, 12.919], [5.816, 10.239, 8.53], [1.142, 0.468, 6.341], [7.159, 6.348, 12.55], [9.658, 3.0, 8.781], [6.167, 9.808, 11.199], [2.437, 2.69, 6.348], [3.649, 4.999, 15.298], [10.167, 6.987, 8.528], [7.529, 5.499, 11.258], [4.012, 3.9, 10.743], [2.756, 7.435, 14.535], [7.506, 3.908, 5.434], [1.61, 8.326, 10.846], [5.871, 0.396, 10.063], [3.308, 9.922, 7.651], [2.119, 2.167, 10.784], [5.055, 7.336, 6.489], [0.617, 9.522, 10.255], [9.056, 7.425, 9.592], [6.377, 5.733, 10.145], [6.87, 1.689, 10.083], [7.939, 7.263, 14.769], [3.013, 4.982, 11.468], [1.452, 8.335, 6.748], [1.031, 9.946, 8.748], [2.286, 6.932, 10.364], [3.697, 10.522, 16.689], [5.306, 8.948, 6.266], [1.612, 5.48, 10.695], [6.954, 4.589, 14.478], [5.923, 6.235, 5.624], [10.247, 4.506, 8.933], [1.723, 9.815, 7.326], [6.281, 4.722, 6.195], [6.855, 5.044, 7.684], [4.933, 3.802, 6.267], [8.547, 2.899, 7.603], [9.44, 5.187, 6.53], [0.447, 2.175, 8.196], [0.943, 2.064, 6.627], [4.836, 10.209, 7.224], [3.977, 6.532, 15.067], [7.947, 2.323, 11.146], [-0.01, 6.295, 20.652], [8.846, 7.669, 16.609], [0.012, 7.386, 24.239], [0.007, 9.828, 24.3], [8.762, 3.44, 23.878], [1.758, 7.436, 22.28], [3.507, 7.385, 24.237], [1.759, 2.188, 22.296], [1.758, 8.682, 23.869], [-0.08, 4.919, 18.072], [8.556, 3.797, 18.277], [8.758, 10.16, 22.487], [4.845, 2.333, 15.87], [5.261, 3.44, 23.878], [1.667, 9.038, 18.418], [5.282, 2.531, 20.115], [7.12, 8.771, 20.273], [0.039, 10.234, 19.093], [5.255, 7.44, 22.279], [3.454, 0.975, 20.647], [0.011, 6.023, 22.762], [1.759, 4.906, 22.481], [7.01, 9.828, 24.302], [0.009, 4.585, 24.297], [1.627, 1.122, 18.619], [8.759, 8.684, 23.87], [3.293, 8.846, 20.369], [8.906, 0.976, 18.628], [6.859, 8.356, 17.135], [8.761, 6.403, 18.527], [5.731, 3.751, 18.482], [8.86, 7.619, 20.21], [3.509, 11.275, 22.778], [5.184, 9.46, 18.874], [8.762, 7.436, 22.283], [7.113, 5.102, 19.077], [7.01, 11.276, 22.78], [5.26, 4.911, 22.483], [7.01, 2.143, 24.255], [1.76, 3.438, 23.878], [0.009, 11.275, 22.779], [8.763, 4.906, 22.479], [7.012, 6.022, 22.76], [0.012, 2.141, 24.255], [3.507, 9.826, 24.298], [8.811, 2.454, 20.015], [3.51, 2.14, 24.254], [7.15, 3.591, 20.501], [0.883, 3.728, 16.815], [0.752, 2.179, 13.248], [1.484, 6.242, 18.433], [5.26, 10.164, 22.491], [7.013, 4.585, 24.293], [5.26, 2.192, 22.296], [5.258, 8.682, 23.869], [0.175, 3.529, 19.731], [7.176, 10.112, 18.697], [3.502, 6.399, 20.619], [3.509, 6.022, 22.762], [1.758, 10.161, 22.487], [4.387, 7.208, 16.546], [8.76, 2.187, 22.297], [-0.346, 8.974, 15.964], [7.007, 7.388, 24.233], [-0.301, 6.185, 16.363], [1.798, 2.394, 20.256], [0.06, 8.834, 20.481], [6.875, 1.057, 20.259], [3.508, 4.583, 24.294], [5.112, 7.921, 20.301], [1.745, 7.412, 20.137], [3.332, 10.288, 18.929], [9.596, 8.828, 10.255], [1.529, 7.772, 16.541], [0.75, 4.69, 14.379], [5.352, 6.795, 14.188], [8.328, 9.578, 12.788], [4.893, 3.192, 13.549], [6.714, 5.758, 16.863], [6.902, 3.423, 16.49], [3.426, 3.484, 20.12], [3.476, 4.646, 17.824], [7.16, 6.276, 20.692], [4.024, 8.947, 12.675], [8.985, 8.962, 18.445], [1.499, 1.194, 15.778], [-0.016, 1.08, 20.67], [2.785, 4.496, 12.92]]}, "run_times": ["melt and quench of 2 cells with the learned potential PET-MAD, 64 runs (160 atoms): 2,040 to 4,809 s each on 4 vCPUs (AMD EPYC, Intel Xeon).", "r²SCAN relaxation, 128 runs (160 atoms): 93 to 1,182 s each on 16 vCPUs (AMD EPYC, Intel Xeon).", "HSE06 single point, 4 runs (160 atoms): 399 to 710 s each on 16 vCPUs (AMD EPYC, Intel Xeon)."]}